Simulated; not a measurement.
{"formula": "ZnSiO3", "space_group": "R-3", "property": "barrier to an ion's migration", "of": {"ion": "Zn", "charge": 2, "mechanism": "interstitial", "path": "the easiest that leads in all three directions"}, "method": {"name": "r²SCAN in a supercell, on paths from nudged elastic bands in the learned potential PET-MAD", "program": "The DFT code, with UPET 0.3.1 and ASE 3.30 for the paths", "known_error": "For insulators' own interstitials we have compared only four barriers with measurements, and plain r²SCAN was 0.2 to 0.4 eV too low for F in three fluorites, and 0.06 for Ag in AgBr; the highest of those barriers is about 1.0 eV."}, "notes": ["The barrier is the least energy, above the lowest form of one isolated interstitial, at which the hops that were found join into one network in three directions. The energy to make the interstitial, its binding to other defects, and zero-point motion are left out.", "The supercell has 80 atoms and repeats every 9.5 Å, with the crystal's lattice held. The interstitial is made by adding Zn²⁺, against a uniform background charge, so no polaron goes with it.", "The potential's own figures, the hops' lengths and the size corrections come from structures that the learned potential PET-MAD relaxed and DFT didn't. The potential was trained on r²SCAN, and has no notion of charge.", "Each energy has its own size correction, for the strain between the defect and its periodic copies, which the potential finds in a cell of 320 atoms.", "The search follows a limited number of forms and hops, and can miss a lower path.", "Fixed settings of the search for hops, unless a run says otherwise: BFGS relaxes the defect's forms to 0.015 eV/Å or for 150 steps, whichever comes first. Each hop is first relaxed halfway along, in up to 5 of the roomiest ways past the atoms in between. Only hops that may bear on a barrier, and a few more, get a band, by one of those ways. Another way gets one only if its middle lies below that band's top, so a lower way can be missed. A band starts with 5 to 9 images between its ends, and has springs of 1 eV/Å² and the improved tangent. FIRE moves it to 0.3 eV/Å or for 25 steps, and then, with its top image climbing and looser limits for the others, to 0.04 eV/Å or for 80 steps. A band that passes a resting place is split there. A top image that hasn't settled is then moved on its own, by BFGS. A hop is given up if its ends relax to other places, if over 0.12 eV/Å is left on its top image, or if an atom jumps over 2.2 Å between images. In a larger cell BFGS relaxes each form and saddle to 0.01 eV/Å or for 110 steps, with a saddle kept from moving along its unstable mode, or along its band if none is found. It counts as lost there if its fastest atom's distance to one of its 4 nearest neighbours changes by over 0.3 Å. Any band still running 120 minutes into the search is stopped, and so is any relaxation at 180 minutes.", "Fixed settings of the denser bands in PET-MAD: up to 12 hops that still have no saddle, and may decide the easiest path or the barrier that was asked for, get such bands from two starts, and keep the lower. Those have 7 to 35 images between their ends, whatever number the run has set, and springs of 5 eV/Å². FIRE moves them whole for up to 250 steps, and only then do their top images climb, by BFGS. They are given up 220 minutes into the search, and in this potential the search's other two limits on time are 180 minutes longer than usual.", "Fixed settings of DFT's correction of a hop: it takes up to 10 quasi-Newton steps, which start from the potential's force constants and move no atom over 0.2 Å. They end once the next is predicted to change the energy by under 0.02 eV, or 0.06 after the last that is allowed, and that change is added. A saddle whose first forces reach 0.15 eV/Å (rms) is also tested by a step off it, if any step is left.", "The remaining notes are on the crystal's structure and ground state.", "The gap in r²SCAN is typically 20 to 30% too narrow, by our tests."], "caution": "Some of these results are doubtful; see the notes after them.", "values": {"barrier_in_all_three_directions_eV": 1.79, "hops_calculated_in_DFT": [{"between": "form A and form B", "atoms_move_by_Å": [2.78, 1.82], "saddle_above_the_lowest_form_eV": 1.79}], "neighbours_of_the_ion_that_moves_farthest": {"at_the_limiting_saddle": "3 O at 1.78 to 2.03 Å, 1 more O at 2.19 Å and 3 Zn at 2.41 to 2.81 Å", "nearest_other_atom_there": "O at 2.65 Å", "nearest_O_there_had_they_not_moved": "1.45 to 2.07 Å"}, "size_correction_in_the_barrier_eV": -0.09, "by_the_learned_potential_alone": {"barrier_in_all_three_directions_eV": 1.72, "energies_along_the_limiting_hop_without_size_correction_eV": [0.0, 0.51, 1.17, 1.67, 1.81, 1.34, 0.99], "limiting_hop_bows_by_Å": 0.4}}, "structure": {"cell": {"a": 4.748, "c": 13.774}, "sites": [["Zn", "6c", 0, 0, 0.132], ["Si", "6c", 0, 0, 0.3397], ["O", "18f", 0.0091, 0.3816, 0.9281]], "relaxed_in": "r²SCAN", "starting_structure": "a calculated one from the Open Quantum Materials Database"}, "ground_state": {"method": "r²SCAN", "program": "dft", "energy_above_hull_meV_per_atom": 115, "magnetic_order": "none"}, "notes_on_the_results": {"notes": ["The barrier in all three directions came out 0.06 eV below that of the easiest path, which can't be so. The two calculations each had a search of their own, and differ in their size corrections or in the hops that they took to DFT, so both are that unsure.", "As the potential relaxes it, without DFT, the interstitial can rest in several forms. Form A is at (0.33, 0.67, 0.17), with 6 O at 2.03 Å and 2 Si at 2.46 Å. Form B, which is 0.94 eV higher, is at (0.00, 0.00, 0.00), with 6 O at 2.03 Å, 6 Si at 2.79 Å and 2 Zn at 2.28 Å.", "For the interstitial, DFT's energy is that of a structure which the potential relaxed and DFT didn't, since DFT's forces on it were already small.", "On the potential's interstitial and saddle, r²SCAN found forces of 0.10 eV/Å (rms). Relaxing the saddle in r²SCAN moved atoms by up to 0.10 Å. That took 1 step for the saddle.", "Of 7 candidate hops, the potential has a finished band for 6. The search dropped 1 of the 7 beforehand, for lying over about 5 eV halfway or for sliding to another resting place. With no correction for the cell's size, it has the limiting hop's top at 1.81 eV. The lowest hops that this calculation left to the potential are one from form A to form A, in which 2 atoms move together, by 2.78 and 2.78 Å, with its top at 1.84 eV; one from form A to form A, of 4.75 Å along a, at 1.84 eV.", "The easiest path takes 1.85 eV without a size correction, by a calculation that rests partly on structures which only the potential relaxed.", "In the supercell the potential has 1.84 eV for the saddle that limits its own easiest path, and on the same structures, with no atom moved, a second potential, PET-OMat, has 1.93 eV.", "The remaining notes are on the crystal's structure and ground state.", "Another structure of this formula, a measured one (COD 2106565) in space group C2/c, lies 88 meV per atom below the crystal."]}, "run_times": {"this_property": ["The learned potential PET-MAD, relaxations and nudged elastic bands for an interstitial's hops, then single points of the smaller cell in PET-OMat (81 atoms, at least 6 paths, minima and saddles relaxed again with 321 atoms): 3.0 h on 16 vCPUs (AMD EPYC).", "The learned potential PET-MAD, finite-difference Hessian to precondition DFT's steps, 2 runs (81 atoms): 82 to 83 s each on 4 vCPUs (AMD EPYC).", "r²SCAN single point, 3 runs (81 atoms, 1 k-point, charged cell): 9 to 12 s each on 4 vCPUs (AMD EPYC), summing to 30 s.", "Together these used 49 vCPU-hours."]}}